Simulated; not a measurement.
{"formula": "Ca2Pt4SnSb3", "space_group": "P-4m2", "property": "Mössbauer parameters", "of": {"nucleus": "119Sn"}, "method": {"name": "r²SCAN", "program": "dft", "known_error": "In our tests its isomer shifts missed 27 measured ones by 0.12 mm/s on average, and its splittings were typically a quarter off, and too large for tin(II)."}, "notes": ["The parameters are for atoms at rest. Velocities are for the γ ray of 23.87 keV. The splitting has the sign of eQVzz, for the excited level's tabulated quadrupole moment Q of −132 mb (Stone, IAEA, INDC(NDS)-0833, 2021).", "The isomer shift is against CaSnO₃ or SnO₂, from the density at the nucleus by a straight line that is fitted to the measured shifts of 27 sites. How well it ranks similar crystals hasn't been tested.", "Spin–orbit coupling is left out, which can move the gradients at and beside Pt, Sn and Sb. In our tests it moved some heavy elements' by next to nothing, and Bi's in Bi₂Se₃ by over half."], "values": {"sites": {"Sn": {"isomer_shift_mm_per_s": 1.83, "quadrupole_splitting_mm_per_s": 0.94, "Vzz_1e21_V_per_m2": -11.3, "asymmetry": 0, "Vzz_axis": "along c"}}}, "structure": {"cell": {"a": 4.572, "c": 10.76}, "sites": [["Ca", "2g", 0, 0.5, 0.2333], ["Pt", "1a", 0, 0, 0], ["Pt", "1b", 0.5, 0.5, 0], ["Pt", "2g", 0, 0.5, 0.6304], ["Sn", "1c", 0.5, 0.5, 0.5], ["Sb", "1d", 0, 0, 0.5], ["Sb", "2g", 0, 0.5, 0.8708]], "relaxed_in": "r²SCAN", "starting_structure": "a calculated one from the Alexandria database"}, "ground_state": {"method": "r²SCAN", "program": "dft", "energy_above_hull_meV_per_atom": 93, "magnetic_order": "none"}, "notes_on_the_results": {"notes": ["By Löwdin's projections, Sn's valence shell holds 1.49 s and 2.79 p electrons, of which the p orbital along the axis of Vzz holds 1.10 electrons, and the two across it 0.84 each on average. These counts move charge from anions to cations, so they compare only between sites with like neighbours, and to about 0.03 electron. In our tests such counts followed large changes of a gradient, but not always those of about 10%. In a few test crystals an s electron was worth about +3.6 mm/s of shift, and a p electron −0.4."]}, "run_times": {"this_property": ["r²SCAN single point with electric field gradients (10 atoms, 1,690 k-points): 51 s on 16 vCPUs (Intel Xeon).", "r²SCAN single point with electric field gradients (10 atoms, 784 k-points): 71 s on 4 vCPUs (Intel Xeon).", "r²SCAN single point (10 atoms, 384 k-points): 61 s on 4 vCPUs (Intel Xeon).", "Together these used 22 vCPU-minutes."]}}